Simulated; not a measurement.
{"formula": "Fr3NaCl4", "space_group": "Amm2", "property": "electric field gradients and quadrupole couplings", "method": {"name": "r²SCAN+rVV10", "program": "dft", "known_error": "In our tests on 74 crystals, 83 quadrupole couplings of various elements lay typically 10% from the measured ones, and within 25% four times in five, though small ones can be far off."}, "notes": ["The gradients are for atoms at rest. Vzz is the tensor's principal value of largest size. A coupling is the size of eQVzz/h, for the isotope's tabulated quadrupole moment Q (Stone, IAEA, INDC(NDS)-0833, 2021). A site's number counts its element's sites in the structure's order.", "We haven't compared a gradient at Fr1 and Fr2 with measurement, so the known error doesn't cover it.", "The values leave out spin–orbit coupling.", "The remaining notes are on the crystal's structure and ground state.", "Nearly all the compounds of Fr from which the hull is built are copies of like elements' compounds, so a missing competing phase is likelier than usual.", "The gap of a halide in r²SCAN+rVV10 is typically 25 to 35% too narrow, by our tests.", "With spin–orbit coupling a gap in r²SCAN+rVV10 is usually too narrow, so it needn't be nearer the real one than the gap without."], "values": {"sites": {"Fr1": {"Vzz_1e21_V_per_m2": 9.01, "asymmetry": 0.75}, "Fr2": {"Vzz_1e21_V_per_m2": -5.71, "asymmetry": 0.01}, "Na": {"Vzz_1e21_V_per_m2": -1.2, "asymmetry": 0.55, "isotope": "23Na", "quadrupole_coupling_size_MHz": 3.01, "highest_NQR_line_MHz": 1.58}, "Cl1": {"Vzz_1e21_V_per_m2": -0.24, "asymmetry": 0.07, "Vzz_axis": "along a", "isotope": "35Cl", "quadrupole_coupling_size_MHz": 0.469, "highest_NQR_line_MHz": 0.234}, "Cl2": {"Vzz_1e21_V_per_m2": -1.76, "asymmetry": 0.76, "Vzz_axis": "along a", "isotope": "35Cl", "quadrupole_coupling_size_MHz": 3.47, "highest_NQR_line_MHz": 1.89}, "Cl3": {"Vzz_1e21_V_per_m2": 1.86, "asymmetry": 0.6, "Vzz_axis": "at 29° to its shortest bond (to Na)", "isotope": "35Cl", "quadrupole_coupling_size_MHz": 3.67, "highest_NQR_line_MHz": 1.94}}}, "structure": {"cell": {"a": 10.777, "b": 4.334, "c": 12.833}, "sites": [["Fr", "2a", 0, 0, 0], ["Fr", "4c", 0.2606, 0, 0.231], ["Na", "2b", 0.5, 0, 0.452], ["Cl", "2a", 0, 0, 0.73], ["Cl", "2b", 0.5, 0, 0.8205], ["Cl", "4c", 0.2643, 0, 0.5114]], "relaxed_in": "r²SCAN+rVV10", "starting_structure": "a guess, made by putting other elements into another crystal's structure, with its cell estimated from like compounds, by learned potentials and a fit to DFT's volumes"}, "ground_state": {"method": "r²SCAN+rVV10", "program": "dft", "energy_above_hull_meV_per_atom": 79, "magnetic_order": "none"}, "notes_on_the_results": {"notes": ["By Löwdin's projections, Cl1's p orbital along the axis of Vzz holds 1.94 electrons, and the two across it 1.94 each on average; Cl2's p orbital along the axis of Vzz holds 1.95 electrons, and the two across it 1.93 each on average; Cl3's p orbital along the axis of Vzz holds 1.92 electrons, and the two across it 1.94 each on average. These counts move charge from anions to cations, so they compare only between sites with like neighbours, and to about 0.03 electron. In our tests an imbalance of under 0.2 electron followed the gradient poorly."]}, "run_times": {"this_property": ["r²SCAN+rVV10 single point with electric field gradients (8 atoms, 144 k-points): 46 s on 4 vCPUs (Intel Xeon).", "r²SCAN+rVV10 single point (8 atoms, 144 k-points): 45 s on 4 vCPUs (Intel Xeon).", "Together these used 6.1 vCPU-minutes."]}}